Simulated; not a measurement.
{"formula": "Cu2NiPSe4", "space_group": "P1", "property": "plasma frequency and Fermi velocity", "method": {"name": "r²SCAN", "program": "The DFT code and BoltzTraP2 26.3.1", "known_error": "In our tests on 28 metals, its plasma frequencies missed the measured ones by 13% in the median and were mostly too high, most of all in the magnets Fe and FeSn, at 1.7 and 2.6 times the measured."}, "notes": ["BoltzTraP2 interpolated the bands from 7620 irreducible k-points. The sums over the Fermi surface are at 300 K, without spin–orbit coupling. The plasma frequency is Drude's, unscreened. All electrons are taken to have one mean free path λ, which isn't calculated. Correlations that make electrons heavier are left out.", "These are the figures of the magnetic order that is given, and can change much with that order.", "The remaining notes are on the crystal's structure and ground state.", "r²SCAN can give a metal moments that are too large, or that the real one lacks, and can choose the wrong order."], "caution": "Some of these results are doubtful; see the notes after them.", "values": {"plasma_frequency_eV": 0.69, "rms_fermi_velocity_1e5_m_per_s": 1.89, "resistivity_times_mean_free_path_1e-16_ohm_m2": 223, "lowest_plasma_frequency_eV": 0.44, "highest_plasma_frequency_eV": 0.89, "resistivity_times_mean_free_path_along_best_axis_1e-16_ohm_m2": 142, "resistivity_times_mean_free_path_along_worst_axis_1e-16_ohm_m2": 438}, "structure": {"cell": {"a": 5.399, "b": 5.515, "c": 6.553, "alpha": 113.6, "beta": 112.3, "gamma": 91.37}, "sites": [["Cu", "1a", 0, 0, 0], ["Cu", "1a", 0.2673, 0.7382, 0.4962], ["Ni", "1a", 0.7788, 0.2518, 0.4902], ["P", "1a", 0.5119, 0.4909, 0.9921], ["Se", "1a", 0.1384, 0.6132, 0.7545], ["Se", "1a", 0.397, 0.366, 0.2422], ["Se", "1a", 0.6342, 0.1256, 0.7359], ["Se", "1a", 0.8777, 0.8563, 0.255]], "relaxed_in": "r²SCAN", "starting_structure": "a calculated one from the Alexandria database"}, "ground_state": {"method": "r²SCAN", "program": "dft", "energy_above_hull_meV_per_atom": 107, "magnetic_order": "antiferromagnetic"}, "notes_on_the_results": {"notes": ["The plasma frequency is 0.89 eV at 19° from [101], 0.65 at 19° from [011] and 0.44 at 12° from [11−1], with a root mean square of 0.69. On their own k-mesh, these sums have 0.10 states per eV and atom at the Fermi level.", "The resistivity times λ is 142 × 10⁻¹⁶ Ω m² at 20° from [101], 241 at 19° from [011] and 438 at 15° from [11−1], with a harmonic mean of 223.", "In this method it has few carriers, whose number rests on a slight overlap of the bands, so these figures are only rough.", "The remaining notes are on the crystal's structure and ground state.", "The crystal's relaxation began in space group I-4 with 8 atoms in the primitive cell, and didn't keep that symmetry.", "Against the structure on which the magnetic orders were first compared, the lowest one's relaxation strains the crystal by up to 2.4% and shifts atoms by up to 0.12 Å.", "The ground state's bands, in r²SCAN, touch or overlap only slightly, and that functional can close a real gap."]}, "run_times": {"this_property": ["r²SCAN single point with band energies, 32 runs (16 atoms, 512 k-points, spin-polarised): from 2.9 min (bands at 320 k-points) to 10 min (bands at 441 k-points) on 16 vCPUs, summing to 2.7 h.", "BoltzTraP2, band interpolation and Boltzmann transport, 4 runs (16 atoms, 10 bands): from 2 s (127 irreducible k-points) to 24 s (2,642 irreducible k-points) on 4 vCPUs (Intel Xeon), summing to 36 s.", "BoltzTraP2, band interpolation and Boltzmann transport (16 atoms, 10 bands, 7,620 irreducible k-points): 2.2 min on 32 vCPUs (AMD EPYC).", "Together these used 44 vCPU-hours."]}}